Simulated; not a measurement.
{"step": "SiClI2* → SiClI* + I*", "face": "ScSi(010)", "about": "Part of a network of reactions for the thermal atomic layer deposition of ScSi on itself. The slab was cut from the crystal at rev-vdW-DF2's lattice (a = 3.975, b = 9.870, c = 3.658 Å), and is 7.6 Å thick, with its lowest 50% of atoms held and Sc and Si outermost. In rev-vdW-DF2 it had the lowest surface energy of 26 endings of 9 low-index faces that aren't polar, each in its smallest cell, at chemical potentials midway between those of the film's equilibria with its two neighbouring solids. In rev-vdW-DF2's tests of this slab with Cl, CO and an adatom, a finer k-mesh than the energies' moved an energy of adsorption by up to 0.01 eV (0.6%), a wider cell (where the site was the same) by 0.007 eV (0.3%), and more held layers by 0.02 eV (1.1%), where the percentages are of those energies' mean size. Its low work function can bring the program's warning of density in the vacuum, but 7.5 Å more vacuum moved the energies of HN(CH₃)₂, CH₃ and Br by at most 0.001 eV (0.1% of their binding).", "method": "Plane-wave PAW DFT in our DFT code. rev-vdW-DF2 made the structures and vibrations, from starts that learned potentials proposed, and r²SCAN+rVV10, optB88-vdW and RPBE are single points on those structures. optB88-vdW is close kin to rev-vdW-DF2, so their agreement shows little, and RPBE has no dispersion, so it binds large fragments too weakly. A star marks what is adsorbed. Each fragment is alone in its cell on a clean face, where a film that grows is crowded and rough. Energies are electronic, with no zero-point energy unless they say so. The slab is Sc32Si32, with its lowest 32 atoms held, in a cell of 1.16 nm² by 25 Å, with a dipole correction. Its k-mesh is 2×2 shifted for structures and 3×3 for energies, which are extrapolated from a Gaussian smearing of 0.2 eV. Each energy had a search for lower electronic states. rev-vdW-DF2's also tested for a magnet, and the other methods have spin only where it found one. Wavenumbers are with the slab held still, so by the reduced mass the stretch of a bond to one of its atoms is too low, by up to about half where that atom is much the lighter. Reactants and products are each at their lowest found, and apart, from runs that aren't among those timed here. Atoms count as bonded within 1.22 times the sum of their covalent radii plus 0.1 Å, and hollows of different stacking aren't told apart.", "search": "The learned potential PET-MAD began 18 scans and 40 guesses with the bonds half made, and refined the lowest, which it also tried at 24 other places. Another learned potential climbed from 32 copies of the lowest tops. DFT tried 3 of the lowest paths, and a lower one may exist. Moves between sites and conformers are taken to be faster than the step. One calculator jumped between all these structures, which is the likely cause of any warning on its trajectory's energy.", "known_errors": ["Against 15 barriers of small molecules on Ru, Rh, Ir and NiAl, derived from measurements (three are those of functionals that match molecular beams, one of them RPBE), the mean absolute error was 0.41 eV (46% of the mean size) in rev-vdW-DF2, 0.50 (55%) in r²SCAN+rVV10, 0.35 (39%) in optB88-vdW and 0.16 (18%) in RPBE. On average rev-vdW-DF2 put the 7 from the gas 0.56 eV (77%) too low, the 5 splittings on the surface 0.29 eV (31%) too low and the 3 recombinations 0.28 eV (22%) too high. In rev-vdW-DF2, 29 differences between them of over 0.2 eV (0.87 on average) were 58% off, and 86% had the right sign. So rev-vdW-DF2 missed our pass mark (0.2 eV and 25%, with differences under 50% off and 85% right in sign). RPBE met it. Trends between faces are barely tested. No measured case had a halogen, a precursor or a large ligand, or was on Mo or a silicide.", "A random 162 steps were searched again on PET-MAD alone, about three times as hard and from another seed. In rev-vdW-DF2 its top was over 0.1 eV lower (about 14% of a typical barrier) in 24, and that much higher in 11. Only 10 of the lower ones were converged saddles that lead to the products, and those were at most 0.5 eV lower.", "As a test of the program alone, VASP made r²SCAN+rVV10 single points on the same structures for 1099 steps of smaller fragments without spin. Its barriers differed from our DFT code's by a mean 0.004 eV (0.6% of their mean size), and by at most 0.03."], "outcome": "The top is a saddle that was converged on DFT's forces, with a negative curvature along its mode. DFT relaxations from its two sides gave the structures before and after it. Those could stop at 0.05 eV/Å, so either may be a shelf and no true minimum.", "top_above_the_reactants_eV": {"rev-vdW-DF2": 0.04, "r²SCAN+rVV10": 0.05, "optB88-vdW": 0.02, "RPBE": 0.06, "range": "0.04 eV, of values near zero (0.03 eV without RPBE)"}, "reaction_energy_eV": {"rev-vdW-DF2": -0.98, "r²SCAN+rVV10": -1.14, "optB88-vdW": -0.99, "RPBE": -1.14, "range": "0.16 eV, 15% of their mean size (0.16 eV without RPBE)", "signs": "agree"}, "rates": {"about": "By transition-state theory, at kT/h over the highest in free energy of the top and the two sides, with no tunnelling, diffusion or count of equivalent paths. Where two fragments meet, a constant is per site, and is to be multiplied by both coverages. The adsorbate's atoms vibrate harmonically on a rigid slab, with imaginary modes and those under 50 cm⁻¹ raised to that, which understates the entropy of what is loosely bound.", "°C": [200, 300, 400], "forward": {"rev-vdW-DF2_zero_point_change_to_the_top_eV": 0.0, "rev-vdW-DF2_prefactor_over_the_top_at_300_°C_per_s": "2.2e+12", "log10_rate_constant_per_s": {"rev-vdW-DF2": [12.0, 12.0, 12.1], "r²SCAN+rVV10": [11.9, 12.0, 12.1], "optB88-vdW": [12.2, 12.2, 12.2], "RPBE": [11.7, 11.8, 11.9], "range": [0.5, 0.4, 0.3], "range_without_RPBE": [0.3, 0.2, 0.1]}}, "backward": {"rev-vdW-DF2_zero_point_change_to_the_top_eV": 0.0, "rev-vdW-DF2_prefactor_over_the_top_at_300_°C_per_s": "1.8e+12", "log10_rate_constant_per_s": {"rev-vdW-DF2": [1.4, 3.3, 4.6], "r²SCAN+rVV10": [-0.4, 1.8, 3.4], "optB88-vdW": [1.5, 3.4, 4.7], "RPBE": [-0.6, 1.7, 3.2], "range": [2.1, 1.7, 1.5], "range_without_RPBE": [1.9, 1.6, 1.3]}}}, "in_rev-vdW-DF2": {"apart": {"SiClI2*": "Si to 1 Sc; I to 2 Sc; I to 1 Sc", "SiClI*": "Si to 2 Sc and 1 Si; I to 2 Sc", "I*": "I to 2 Sc"}, "along_the_path": {"before": {"eV_against_the_top_on_the_structures_mesh": -0.02, "parting_Si2–I3_Å": 2.87, "bonded": "Si to 1 Sc; I to 2 Sc; I to 1 Sc"}, "top": {"eV_against_the_top_on_the_structures_mesh": 0.0, "parting_Si2–I3_Å": 3.19, "bonded": "Si to 1 Sc; I to 2 Sc; I to 1 Sc"}, "after": {"eV_against_the_top_on_the_structures_mesh": -2.89, "parting_Si2–I3_Å": 4.48, "bonded": "Cl to 2 Sc; Si to 4 Sc and 1 Si; I to 2 Sc (×2)"}}, "at_the_top": {"bonds_to_the_slab_Å": {"Si2–Sc(s)": [2.63], "I3–Sc(s)": [3.0, 3.0], "I4–Sc(s)": [2.93]}, "own_bonds_Å": {"Cl1–Si2": 2.11, "Si2–I4": 2.77}, "bader_charge_e": -1.26, "bader_charges_e": {"Cl1": -0.74, "Si2": 0.59, "I3": -0.6, "I4": -0.52}, "work_function_eV": {"clean": 2.93, "with_it": 4.18}, "d_band_centre_of_the_bonded_atoms_when_clean_eV": 1.38, "largest_move_of_a_slab_atom_Å": 0.18, "wavenumbers_cm-1": "12i 27 43 50 67 74 78 96 107 138 193 468", "structure_Å": "Cl1 0.00 0.00 4.15; Si2 -0.37 -0.90 2.28; I3 -3.40 0.05 2.57; I4 -1.36 -3.39 2.98; Sc(s) 0.91 -1.36 0.03; Sc(s) -2.07 1.24 0.15; Sc(s) -4.46 -1.31 0.12; Sc(s) -1.55 -4.05 0.13"}}, "notes": ["Past the top further bonds part, to give Cl* + 2 I* + Si*, so the path doesn't end at the equation's products, and any backward rate follows only from detailed balance."], "run_times": ["a search for a fragment's poses with the learned potential PET-MAD (68 atoms): 438 s on 16 vCPUs (AMD EPYC).", "a search for a step's saddles with the learned potential PET-MAD (68 atoms): 816 s on 16 vCPUs (Intel Xeon).", "rev-vdW-DF2 search for a saddle and its ends in our DFT code, with the learned potential PET-MAD choosing the steps, 2 runs (68 atoms): 1,052 to 1,882 s each on 16 vCPUs (Intel Xeon).", "rev-vdW-DF2 relaxation of a slab in our DFT code (64 atoms): 66 s on 16 vCPUs (Intel Xeon).", "rev-vdW-DF2 single point on a slab in our DFT code, with a search for lower electronic states, 3 runs (64 to 68 atoms): 26 to 792 s each on 16 vCPUs (AMD EPYC, Intel Xeon).", "r²SCAN+rVV10 single point on a slab in our DFT code, with a search for lower electronic states, 2 runs (64 to 68 atoms): 99 to 241 s each on 16 vCPUs (AMD EPYC, Intel Xeon).", "optB88-vdW single point on a slab in our DFT code, with a search for lower electronic states, 2 runs (64 to 68 atoms): 34 to 64 s each on 16 vCPUs (AMD EPYC).", "RPBE single point on a slab in our DFT code, with a search for lower electronic states, 2 runs (64 to 68 atoms): 24 to 48 s each on 16 vCPUs (AMD EPYC, Intel Xeon).", "searches for saddles and their ends with a learned potential, and not DFT (68 atoms): 19 s on one shared H100.", "rev-vdW-DF2 force constants of an adsorbate by finite differences in our DFT code (68 atoms): 740 s on 16 vCPUs (Intel Xeon)."]}